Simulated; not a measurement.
{"formula": "Sc4O4Se3", "space_group": "Amm2", "property": "band gap", "method": {"name": "HSE06, without phonons or spin–orbit coupling, but for the values that name the coupling", "program": "dft", "known_error": "In our tests on 150 semiconductors to which it gave 1 to 4 eV, HSE06 missed the measured gap by 0.3 eV on average, and was up to about 1 eV too narrow in ionic ones."}, "notes": ["Coordinates of k are in the reciprocal axes of the conventional cell."], "structure": {"cell": {"a": 8.048, "b": 3.58, "c": 11.667}, "sites": [["Sc", "2a", 0, 0, 0.0093], ["Sc", "2b", 0.5, 0, 0], ["Sc", "4c", 0.2411, 0, 0.3462], ["O", "2a", 0, 0, 0.4236], ["O", "2b", 0.5, 0, 0.4063], ["O", "4c", 0.246, 0, 0.9388], ["Se", "2a", 0, 0, 0.6968], ["Se", "4c", 0.3492, 0, 0.6712]], "relaxed_in": "r²SCAN", "starting_structure": "a calculated one, made by putting other elements into a structure from the Materials Project or the Crystallography Open Database and relaxing it with the learned potential PET-OMat"}, "values": {"band_gap_eV": 1.35, "gap_type": "indirect, but nearly direct", "valence_top_at": "zone-boundary point k = (0.5, 0.5, 0.5)", "conduction_bottom_at": "zone-boundary point k = (0.5, 0, 1)", "least_direct_gap_eV": 1.37, "least_direct_gap_at": "zone-boundary point k = (0.5, 0, 0)", "band_gap_with_spin_orbit_eV": 1.34}, "ground_state": {"method": "r²SCAN", "program": "dft", "energy_above_hull_meV_per_atom": 49, "band_gap_eV": 0.9, "magnetic_order": "none"}, "notes_on_the_results": {"notes": ["The gap with spin–orbit coupling is HSE06's, less the 0.01 eV that the coupling takes from the gap in r²SCAN on this structure."]}, "run_times": {"this_property": ["HSE06 single point with band energies (11 atoms, 96 k-points, bands at 4 k-points): 33 s on 16 vCPUs (AMD EPYC).", "r²SCAN+SOC single point with band energies (11 atoms, 96 k-points, with a search for the band edges over many further k-points): 37 s on 16 vCPUs (AMD EPYC).", "Together these used 19 vCPU-minutes.", "Of these, the runs added for a study of the band edges with spin–orbit coupling (methods run: r²SCAN+SOC) used 9.9 vCPU-minutes.", "A calculation may also rest on runs that weren't added for it."]}}